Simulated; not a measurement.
{"formula": "Hf4AuSiC2", "space_group": "P-6m2", "property": "relaxed structure and formation energy", "method": {"name": "r²SCAN", "program": "dft", "known_error": "On alloys and other crystals with few anions or none in our tests, it missed measured formation enthalpies by 0.05 eV per atom and volumes by 1.5% on average. Its competing phases and elements may have used any of our builds. Put on one zero, their energies agreed within 0.13 meV per atom in nine of ten, but about one magnetic run in fifty ended in another state."}, "notes": ["A learned potential took the relaxation's first steps, and DFT finished it. No distortion of lower symmetry was looked for, except any that an order of spins or orbitals brings, so the crystal may be unstable against one.", "The values with spin–orbit coupling rest on a further run, with no atom moved. All the others leave it out.", "The hull is built from a list of measured and predicted phases of these elements, in the same method. Most of those were relaxed by a learned potential and then loosely by DFT, which in a few left the potential's cell as it was.", "In our tests the cohesive energies of 22 transition metals missed by 0.4 eV per atom on average, and a compound carries its elements' errors in proportion.", "The states at the Fermi level are averaged over about 0.1 eV.", "A label such as Hf1 counts that element's sites, in the structure's order.", "Our list of phases has no other structure of this formula, so none was compared."], "values": {"formation_energy_eV_per_atom": -0.819, "energy_above_hull_meV_per_atom": 99, "cohesive_energy_eV_per_atom": 6.92, "band_gap_eV": 0.0, "states_at_fermi_level_per_eV_per_atom": 0.42, "unenhanced_sommerfeld_coefficient_mJ_per_K2_per_mol_of_atoms": 1.0, "density_g_per_cm3": 12.55, "volume_Å3_per_atom": 15.93, "magnetic_order": "none", "formation_energy_with_spin_orbit_eV_per_atom": -0.828, "band_gap_with_spin_orbit_eV": 0.0, "states_at_fermi_level_with_spin_orbit_per_eV_per_atom": 0.42, "dimensions_of_bonding": 3, "is_polar": false, "nearest_neighbours_Å": {"Hf–C": 2.28, "Hf–Si": 2.8, "Hf–Au": 2.93}, "neighbours": {"Hf1": "3 C at 2.28 Å, 3 Si at 2.80 Å and 9 Hf (3 at 3.17 and 6 at 3.28 Å)", "Hf2": "3 C at 2.29 Å, 3 Au at 2.93 Å and 9 Hf (3 at 3.17 and 6 at 3.28 Å)", "Au": "6 Hf at 2.93 Å and 6 Au at 3.28 Å [anticuboctahedron]", "Si": "6 Hf at 2.80 Å [distorted trigonal prism]", "C": "6 Hf (3 at 2.28 and 3 at 2.29 Å) [CHf₆ octahedron]"}, "shortest_distances_of_other_pairs_Å": {"Si–Si": 3.28}, "lowest_mixture_of_other_formulas": [{"formula": "HfC", "space_group": "Fm-3m", "share_of_atoms": 0.5, "formation_energy_eV_per_atom": -1.086, "structure_is_from": "the Materials Project"}, {"formula": "Hf3Si2", "space_group": "P4/mbm", "share_of_atoms": 0.312, "formation_energy_eV_per_atom": -0.843, "structure_is_from": "the Materials Project"}, {"formula": "HfAu2", "space_group": "I4/mmm", "share_of_atoms": 0.188, "formation_energy_eV_per_atom": -0.596, "structure_is_from": "the Materials Project"}], "energy_above_that_mixture_meV_per_atom": 99}, "structure": {"cell": {"a": 3.281, "c": 13.671}, "sites": [["Hf", "2g", 0, 0, 0.3491], ["Hf", "2h", "1/3", "2/3", 0.1631], ["Au", "1a", 0, 0, 0], ["Si", "1d", "1/3", "2/3", 0.5], ["C", "2i", "2/3", "1/3", 0.2567]], "relaxed_in": "r²SCAN", "before_relaxation": {"source": "a calculated one from the Open Quantum Materials Database", "space_group": "P-6m2", "cell": {"a": 3.28, "c": 13.788}, "sites": [["Hf", "2g", 0, 0, 0.3489], ["Hf", "2h", "1/3", "2/3", 0.1638], ["Au", "1a", 0, 0, 0], ["Si", "1d", "1/3", "2/3", 0.5], ["C", "2i", "2/3", "1/3", 0.2565]]}}, "notes_on_the_results": {"notes": ["Through its 3 C, each Hf shares edges with 3 Hf, and corners with 9 Hf (Hf–C–Hf 92 to 180°). That count leaves out Au and Si.", "The formation energy is relative to hcp Hf, fcc Au, diamond Si and graphite.", "No lower state came from starting with parallel or opposed spins."]}, "run_times": {"relaxation_and_ground_state": ["The learned potential PET-MAD, first guess at the structure, which DFT may not use (8 atoms): 10 s on 4 vCPUs (AMD EPYC).", "r²SCAN single point, 9 runs (8 atoms): from 7 s (363 k-points, light settings) to 22 s (363 k-points, spin-polarised, light settings) on 4 vCPUs (Intel Xeon), summing to 2.3 min.", "r²SCAN single point, 3 runs (16 atoms, spin-polarised, light settings): from 21 s to 65 s (both of those: 288 k-points) on 16 vCPUs, summing to 2.0 min.", "r²SCAN relaxation (8 atoms, 363 k-points, 5 steps): 14 s on 4 vCPUs (Intel Xeon).", "r²SCAN relaxation (8 atoms, 900 k-points, 5 steps): 16 s on 16 vCPUs (Intel Xeon).", "r²SCAN single point with band energies (8 atoms, 432 k-points, bands at 150 k-points): 26 s on 4 vCPUs (Intel Xeon).", "r²SCAN single point with density of states (8 atoms, 243 k-points, 1,944-point k-mesh for the density of states): 27 s on 4 vCPUs (Intel Xeon).", "r²SCAN+SOC single point with density of states (8 atoms, 243 k-points, 1,944-point k-mesh for the density of states): 41 s on 16 vCPUs (Intel Xeon).", "Together these used 62 vCPU-minutes."]}}